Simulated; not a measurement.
{"formula": "Mg2NF", "space_group": "I4_1/amd", "property": "point defect", "of": {"defect": "Gd on Mg's site"}, "method": {"name": "HSE06 supercell at one k-point, with the atoms held where r²SCAN left them after a search in PBEsol, and corrected for its size, with the 4f electrons of Gd held in the core, as many as Gd³⁺ has", "program": "VASP 6.6.1, with our DFT code for the band gap and the permittivities, and pydefect 0.10.1 for the correction", "known_error": "This sort of defect wasn't checked systematically, but donors' levels deeper than 0.1 eV were 0.3 eV from measured ones on average, and anion vacancies' 0.5 eV; any level at which the 4f shell of Gd gains or loses an electron is missing, and so is any charge that needs one."}, "notes": ["Charges from +1 to −1 were calculated, in a supercell of 72 atoms whose images lie 10.1 Å apart. There, at one mean-value k-point, away from Γ, VASP relaxed eleven defect structures with PBEsol, and then, with r²SCAN, the best at each charge that the defect held. A relaxation stops, often at its first step in the second functional, once it is predicted to gain under 4 meV more in the first or 8 meV in the second, and that gain is counted. One that runs out of steps may have up to 50 meV left. The size correction (after Kumagai and Oba) uses a static permittivity of 9.0 to 12.5 by axis.", "The 4f electrons of Gd are held in the core, so any band edge, level or trapping that they would bring is left out.", "Only the nearest neighbours are listed, so longer bonds may be left out.", "The remaining notes are on the crystal's structure and ground state.", "The gap in r²SCAN is typically 20 to 30% too narrow, by our tests."], "caution": "Some of these results are doubtful; see the notes after them.", "values": {"host_band_gap_eV": 3.6, "stable_charges": [1, 0], "further_charges_may_be_stable": true, "transition_levels": [{"charges": "+1/0", "above_valence_band_eV": 3.56, "below_conduction_band_eV": 0.04, "kind": "shallow donor"}]}, "structure": {"origin_choice": 2, "cell": {"a": 4.173, "c": 10.054}, "sites": [["Mg", "8e", 0, 0.25, 0.0874], ["N", "4a", 0, 0.75, 0.125], ["F", "4b", 0, 0.25, 0.375]], "relaxed_in": "r²SCAN", "starting_structure": "a calculated one from the Materials Project"}, "ground_state": {"method": "r²SCAN", "program": "our DFT code", "energy_above_hull_meV_per_atom": 4, "magnetic_order": "none"}, "notes_on_the_results": {"notes": ["VASP then ran HSE06 on four of the defect's structures and on the perfect cell, with the atoms held. Those are the states that were stable in r²SCAN or might become so, and the hybrid hasn't tested any other charge. The valence-band top is the perfect cell's highest level, moved by r²SCAN's step from its k-point to the true top, and the gap of 3.6 eV is HSE06's by our DFT code.", "As the Fermi level rises through the gap, the defect's charge goes from +1 to 0. (+1/0) is shallow: no deeper state of its electron was found, and a hydrogen-like model with a calculated band mass of 0.31 free-electron masses binds it by roughly 0.042 eV. No negative state was found to be stable in the gap (but no starting structure put a second electron into the first one's distortion).", "Counting from the valence-band top, the study from r²SCAN's energies, in the same gap, has (+1/0) at 3.45 eV. That study's energy at a charge of 0 isn't plain r²SCAN's, whose self-interaction tends to spread a carrier. The trapped electron's energy is taken from its orbital, as calculated in the same structure without that carrier. Not all of that study's levels are settled.", "At a charge of +1, it has 3 F at 2.25 to 2.57 Å and 3 N at 2.27 Å, where Mg had 3 N at 2.13 Å and 2 F at 2.12 Å.", "A shallow level's depth isn't the hybrid's own, since the model takes its mass and permittivity from the study in r²SCAN. HSE06 often makes so wide a gap too narrow, by a few tenths of an eV or, in the widest, by over 2 eV, so levels may lie further from one edge or both than is given, and one just inside the true gap may be missed."]}, "run_times": {"this_property": ["Our DFT code, r²SCAN single point (8 atoms, 128 k-points): 5 s on 4 vCPUs (AMD EPYC).", "Our DFT code, HSE06 single point with band energies (8 atoms, 147 k-points, bands at 2 k-points): 20 s on 16 vCPUs (AMD EPYC).", "Our DFT code, r²SCAN single point with band energies (8 atoms, 243 k-points, bands at 4 k-points): 4 s on 4 vCPUs (AMD EPYC).", "Our DFT code, r²SCAN DFPT Γ-point phonons, permittivity and Born charges with their ground state (8 atoms, 200 k-points, further k-points of its own for the field's response): 12 s on 16 vCPUs (AMD EPYC).", "pydefect, finite-size charge corrections, 15 runs: 2 to 3 s each on 4 vCPUs, summing to 36 s.", "Its runs, timed or not, include those on the perfect crystal, and the semilocal search for the defect's structures."]}}